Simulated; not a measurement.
{"formula": "Sr8P5F", "space_group": "I-4", "property": "Bader charges", "method": {"name": "r²SCAN+rVV10, with Bader's analysis of the density", "program": "our DFT code", "known_error": "In our tests on over 100 crystals, our DFT code's and VASP's mean charges of an element differed by 0.01 e in the median, and by about 0.3 e at most, in perchlorates, where our DFT code's match a calculation with all the electrons."}, "notes": ["A Bader charge is not an oxidation state: in a salt it's usually smaller, and in an alloy it also counts how the atoms share the space.", "Our own script averages the atoms' charges, and gives any maximum of the density on a bond between two like atoms of a non-metal or metalloid to those atoms.", "The remaining notes are on the crystal's structure and ground state.", "The gap in r²SCAN+rVV10 is typically 20 to 30% too narrow, by our tests."], "values": {"mean_charges_e": {"Sr": 1.39, "P": -2.04, "F": -0.94}, "mean_basin_volumes_Å3": {"Sr": 20.5, "P": 39.7, "F": 21.8}}, "structure": {"cell": {"a": 9.104, "c": 9.268}, "sites": [["Sr", "8g", 0.0632, 0.1873, 0.3035], ["Sr", "8g", 0.0734, 0.311, 0.9264], ["P", "2a", 0, 0, 0], ["P", "8g", 0.1309, 0.2501, 0.6169], ["F", "2c", 0, 0.5, 0.25]], "relaxed_in": "r²SCAN+rVV10", "starting_structure": "a calculated one from the Alexandria database"}, "ground_state": {"method": "r²SCAN+rVV10", "program": "our DFT code", "energy_above_hull_meV_per_atom": 49, "magnetic_order": "none"}, "run_times": {"this_property": ["Our DFT code, r²SCAN+rVV10 single point with Bader charges (14 atoms, 96 k-points): 26 s on 4 vCPUs (AMD EPYC)."]}}